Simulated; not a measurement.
{"formula": "CsNaAgI3", "space_group": "P2_1/m", "property": "orbital make-up of the electronic states", "method": {"name": "r²SCAN+rVV10, with Löwdin's projections of the states", "program": "our DFT code", "known_error": "In our tests on 61 crystals, our DFT code and VASP agreed within 0.05 eV on a centre and 1 point on a share nine times in ten, but another choice of orbitals often changes a share by 10 to 60% of itself, and typically moves a centre by 0.1 eV, or by 0.3 for an early metal's d and 0.7 for a metal's p."}, "notes": ["Our DFT code projects the states on free atoms' orbitals, made orthogonal by Löwdin's method, and our own script averages over energy, so counts and shares are approximate.", "A shell's centre is the mean energy of the middle 80% of its filled states, over all its element's atoms, and its marks are the means around their 10% and 90% points. Its count includes its share of the bonds, so a formally empty shell has one too.", "Energies are from the valence-band top, and states are counted down to −12 eV, or −17 for Cs 5p and I 5p. A shell may have gaps between its marks, so its centre is a mean and needn't be a level. Weight in a distant band can pull a mark far out, and the centre too.", "The shares of the highest filled and the lowest empty state are means over any states that are degenerate with them. Those within 0.3 eV can differ, since a flatter band nearby can outweigh that state.", "The empty d shell of Cs isn't projected on, so the other atoms' shares take in part of that weight.", "These states are calculated without spin–orbit coupling, which would split Cs 5p and I 5p.", "The remaining notes are on the crystal's structure and ground state.", "r²SCAN+rVV10 puts Cu's and Ag's filled d levels too high, so such a compound's gap is typically 1 to 2 eV too narrow, and can close.", "With spin–orbit coupling a gap in r²SCAN+rVV10 is usually too narrow, so it needn't be nearer the real one than the gap without."], "caution": "Some of these results are doubtful; see the notes after them.", "structure": {"cell": {"a": 10.084, "b": 4.647, "c": 10.644, "beta": 107.17}, "sites": [["Cs", "2e", 0.2033, 0.25, 0.2393], ["Na", "2e", 0.6579, 0.25, 0.1303], ["Ag", "2e", 0.0692, 0.25, 0.5852], ["I", "2e", 0.1127, 0.25, 0.8611], ["I", "2e", 0.5342, 0.25, 0.8249], ["I", "2e", 0.776, 0.25, 0.46]], "relaxed_in": "r²SCAN+rVV10", "starting_structure": "a calculated one from the Alexandria database"}, "values": {"filled_shells": {"Cs 5p": {"electrons_per_atom": 6.0, "centre_eV": -7.43, "lower_mark_eV": -7.6, "upper_mark_eV": -7.4}, "Ag 4d": {"electrons_per_atom": 9.9, "centre_eV": -2.91, "lower_mark_eV": -3.8, "upper_mark_eV": -1.1}, "I 5p": {"electrons_per_atom": 5.6, "centre_eV": -1.19, "lower_mark_eV": -3.2, "upper_mark_eV": -0.3}}, "shares_within_0.3_eV_of_the_valence_band_top_percent": {"I 5p": 87, "Ag 4d": 11, "the rest": 2}, "shares_within_0.3_eV_of_the_conduction_band_bottom_percent": {"I 5p": 26, "Ag 4d": 1, "the rest": 74}, "shares_of_the_highest_filled_state_percent": {"I 5p": 87, "Ag 4d": 13, "the rest": 1}, "shares_of_the_lowest_empty_state_percent": {"I 5p": 21, "Ag 4d": 1, "the rest": 78}}, "ground_state": {"method": "r²SCAN+rVV10", "program": "our DFT code", "energy_above_hull_meV_per_atom": 19, "magnetic_order": "none"}, "notes_on_the_results": {"notes": ["The highest energy at which Cs 5p holds most of the states is −7.27 eV, and the next band begins 3.30 eV above that.", "The rest of the states lies in shells that aren't named, such as most elements' outer s, or in no orbital, as between the atoms. At the conduction-band bottom it is so large that the named shells are a poor description. Most metals' empty p shells aren't projected on, so their neighbours' counts and shares take in part of that weight."]}, "run_times": {"this_property": ["Our DFT code, r²SCAN+rVV10 single point with density of states (12 atoms, 54 k-points, 432-point k-mesh for the density of states): 71 s on 16 vCPUs (Intel Xeon)."]}}